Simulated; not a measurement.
{"formula": "Sc4Ru3Ga", "space_group": "R-3m", "property": "relaxed structure and formation energy", "method": {"name": "r²SCAN", "program": "dft", "known_error": "On alloys and other crystals with few anions or none in our tests, it missed measured formation enthalpies by 0.05 eV per atom and volumes by 1.5% on average. Its competing phases and elements may have used one too. Put on one zero, their energies agreed within 0.13 meV per atom in nine of ten, but about one magnetic run in fifty ended in another state."}, "notes": ["A learned potential took the relaxation's first steps, and DFT finished it. No distortion of lower symmetry was looked for, except any that an order of spins or orbitals brings, so the crystal may be unstable against one.", "The hull is built from a list of measured and predicted phases of these elements, in the same method. Most of those were relaxed by a learned potential and then loosely by DFT, which in a few left the potential's cell as it was.", "In our tests the cohesive energies of 22 transition metals missed by 0.4 eV per atom on average, and a compound carries its elements' errors in proportion.", "The states at the Fermi level are averaged over about 0.1 eV.", "A label such as Sc1 counts that element's sites, in the structure's order.", "Our list of phases has no other structure of this formula, so none was compared."], "structure": {"cell": {"a": 4.561, "c": 22.357}, "sites": [["Sc", "6c", 0, 0, 0.1206], ["Sc", "6c", 0, 0, 0.3717], ["Ru", "3a", 0, 0, 0], ["Ru", "6c", 0, 0, 0.2479], ["Ga", "3b", 0, 0, 0.5]], "relaxed_in": "r²SCAN", "before_relaxation": {"source": "a calculated one from the Alexandria database", "space_group": "R-3m", "cell": {"a": 4.586, "c": 22.456}, "sites": [["Sc", "6c", 0, 0, 0.1207], ["Sc", "6c", 0, 0, 0.3717], ["Ru", "3a", 0, 0, 0], ["Ru", "6c", 0, 0, 0.2478], ["Ga", "3b", 0, 0, 0.5]]}}, "values": {"formation_energy_eV_per_atom": -0.653, "energy_above_hull_meV_per_atom": 7, "cohesive_energy_eV_per_atom": 5.38, "band_gap_eV": 0.0, "states_at_fermi_level_per_eV_per_atom": 0.49, "unenhanced_sommerfeld_coefficient_mJ_per_K2_per_mol_of_atoms": 1.15, "density_g_per_cm3": 6.84, "volume_Å3_per_atom": 16.78, "magnetic_order": "none", "dimensions_of_bonding": 3, "is_polar": false, "nearest_neighbours_Å": {"Sc–Ru": 2.7, "Sc–Ga": 2.83}, "neighbours": {"Sc1": "5 Ru (1 at 2.70, 3 at 2.75 and 1 at 2.85 Å), 3 Ga at 2.83 Å and 6 Sc (3 at 3.21 and 3 at 3.34 Å)", "Sc2": "7 Ru (4 at 2.77 and 3 at 2.84 Å), 1 Ga at 2.87 Å and 6 Sc (3 at 3.14 and 3 at 3.21 Å)", "Ru1": "8 Sc (2 at 2.70 and 6 at 2.77 Å) [cube]", "Ru2": "8 Sc at 2.75 to 2.85 Å and 3 Ga at 3.20 Å", "Ga": "8 Sc (6 at 2.83 and 2 at 2.87 Å) and 6 Ru at 3.20 Å"}, "shortest_distances_of_other_pairs_Å": {"Ru–Ru": 3.25}, "lowest_mixture_of_other_formulas": [{"formula": "Sc6Ru5Ga", "space_group": "Immm", "share_of_atoms": 0.5, "formation_energy_eV_per_atom": -0.641, "structure_is_from": "Alexandria"}, {"formula": "Sc3Ru2Ga", "space_group": "P4/mmm", "share_of_atoms": 0.5, "formation_energy_eV_per_atom": -0.678, "structure_is_from": "OQMD"}], "energy_above_that_mixture_meV_per_atom": 7}, "notes_on_the_results": {"notes": ["The formation energy is relative to hcp Sc (ferromagnetic in r²SCAN, unlike the real metal; the moments lower it by about 40 meV per atom), hcp Ru and α-Ga.", "The relaxed crystal is itself among the listed phases, one from Alexandria.", "No lower state came from starting with parallel or opposed spins."]}, "run_times": {"relaxation_and_ground_state": ["The learned potential PET-MAD, first guess at the structure, which DFT may not use (8 atoms): 12 s on 4 vCPUs (Intel Xeon).", "r²SCAN single point, 11 runs: from 6 s (8 atoms, 256 k-points, spin-polarised, light settings) to 64 s (16 atoms, 128 k-points, spin-polarised, light settings) on 4 vCPUs, summing to 4.1 min.", "r²SCAN relaxation (8 atoms, 256 k-points, 5 steps): 12 s on 4 vCPUs (Intel Xeon 6975P-C).", "r²SCAN single point with band energies (8 atoms, 392 k-points, bands at 180 k-points): 23 s on 4 vCPUs (Intel Xeon Platinum 8488C).", "Together these used 19 vCPU-minutes."]}}